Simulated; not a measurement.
{"formula": "RhIr3", "space_group": "Cmmm", "property": "electric field gradients and quadrupole couplings", "method": {"name": "r²SCAN", "program": "dft", "known_error": "These runs use's own PAW data, which differ from the ground state's."}, "notes": ["The gradients are for atoms at rest. Vzz is the tensor's principal value of largest size. A coupling is the size of eQVzz/h, for the isotope's tabulated quadrupole moment Q (Stone, IAEA, INDC(NDS)-0833, 2021). A site's number counts its element's sites in the structure's order.", "Spin–orbit coupling is left out, which can move the gradients at and beside Ir. In our tests it moved some heavy elements' by next to nothing, and Bi's in Bi₂Se₃ by over half."], "caution": "Some of these results are doubtful; see the notes after them.", "structure": {"cell": {"a": 5.417, "b": 7.669, "c": 2.71}, "sites": [["Rh", "2a", 0, 0, 0], ["Ir", "2b", 0.5, 0, 0], ["Ir", "4f", 0.25, 0.25, 0.5]], "relaxed_in": "r²SCAN", "starting_structure": "a calculated one from the Alexandria database"}, "values": {"sites": {"Rh": {"Vzz_1e21_V_per_m2": null}, "Ir1": {"Vzz_1e21_V_per_m2": 1.47, "asymmetry": 0.06, "Vzz_axis": "along a (towards a neighbouring Rh)", "isotope": "191Ir", "quadrupole_coupling_size_MHz": 29.0, "highest_NQR_line_MHz": 14.5}, "Ir2": {"Vzz_1e21_V_per_m2": 2.13, "asymmetry": 0.52, "Vzz_axis": "at 30° to its shortest bond (to Rh)", "isotope": "191Ir", "quadrupole_coupling_size_MHz": 42.1, "highest_NQR_line_MHz": 22.0}}}, "ground_state": {"method": "r²SCAN", "program": "dft", "energy_above_hull_meV_per_atom": 5, "magnetic_order": "none"}, "notes_on_the_results": {"notes": ["In 10²¹ V/m², Vzz comes out as −0.35 (asymmetry 0.55) at Rh. That isn't given as a value, since it changes much with the k-points.", "At Ir1, a coarser mesh of k-points changes the gradient by 14%.", "At Ir2, a coarser mesh of k-points changes the gradient by 12%.", "By Löwdin's projections in the DFT code, Ir1's d orbitals hold 7.84 electrons, and dxy + dx²−y² − (dxz + dyz)/2 − dz² is −0.03, with z along the axis of Vzz; Ir2's d orbitals hold 7.85 electrons, and dxy + dx²−y² − (dxz + dyz)/2 − dz² is −0.05, with z along the axis of Vzz. These counts move charge from anions to cations, so they compare only between sites with like neighbours, and to about 0.03 electron. A positive imbalance makes Vzz more positive, but uneven p orbitals, which aren't counted, often outweigh it.", "The gradient at Ir1 and Ir2 is less sure than the known error says."]}, "run_times": {"this_property": ["r²SCAN single point with electric field gradients (4 atoms, 18,522 k-points): 31 s on 16 vCPUs (Intel Xeon).", "r²SCAN single point with electric field gradients on a coarser k-mesh as a check (4 atoms, 6,750 k-points): 61 s on 4 vCPUs (Intel Xeon).", "r²SCAN single point (4 atoms, 3,456 k-points): 20 s on 4 vCPUs (AMD EPYC).", "Together these used 14 vCPU-minutes."]}}